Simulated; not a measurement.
{"formula": "La2Cu4GaSn3", "space_group": "P-4m2", "property": "relaxed structure and formation energy", "method": {"name": "r²SCAN", "program": "dft", "known_error": "On alloys and other crystals with few anions or none in our tests, it missed measured formation enthalpies by 0.05 eV per atom and volumes by 1.5% on average. Its competing phases and elements may have used any of our builds. Put on one zero, their energies agreed within 0.13 meV per atom in nine of ten, but about one magnetic run in fifty ended in another state."}, "notes": ["A learned potential took the relaxation's first steps, and DFT finished it. No distortion of lower symmetry was looked for, except any that an order of spins or orbitals brings, so the crystal may be unstable against one.", "The values with spin–orbit coupling rest on a further run, with no atom moved. All the others leave it out.", "The hull is built from a list of measured and predicted phases of these elements, in the same method. Most of those were relaxed by a learned potential and then loosely by DFT, which in a few left the potential's cell as it was.", "In our tests the cohesive energies of 22 transition metals missed by 0.4 eV per atom on average, and a compound carries its elements' errors in proportion.", "The states at the Fermi level are averaged over about 0.1 eV.", "A label such as Cu1 counts that element's sites, in the structure's order.", "The formation energy is relative to double hcp La, fcc Cu, α-Ga and grey Sn.", "Our list of phases has no other structure of this formula, so none was compared.", "r²SCAN puts grey tin, the reference for Sn, about 0.1 eV per atom too far below white tin, the metal (against the real difference in Mehl et al., arXiv:2010.07168). So a metal's formation energy can be about 0.1 eV too high for each Sn atom, as our fit to measured intermetallics also finds, with a wide scatter. That changes its energy above the hull only where elemental Sn is a competing phase."], "values": {"formation_energy_eV_per_atom": -0.508, "energy_above_hull_meV_per_atom": 0, "cohesive_energy_eV_per_atom": 4.11, "band_gap_eV": 0.0, "states_at_fermi_level_per_eV_per_atom": 0.38, "unenhanced_sommerfeld_coefficient_mJ_per_K2_per_mol_of_atoms": 0.89, "density_g_per_cm3": 7.71, "volume_Å3_per_atom": 20.64, "magnetic_order": "none", "formation_energy_with_spin_orbit_eV_per_atom": -0.508, "band_gap_with_spin_orbit_eV": 0.0, "states_at_fermi_level_with_spin_orbit_per_eV_per_atom": 0.38, "dimensions_of_bonding": 3, "is_polar": false, "nearest_neighbours_Å": {"Cu–Sn": 2.57, "Cu–Ga": 2.58, "La–Sn": 3.36}, "neighbours": {"La": "6 Sn (4 at 3.36 and 2 at 3.46 Å), 8 Cu (4 at 3.39 and 4 at 3.43 Å) and 2 Ga at 3.46 Å [1 more Sn at 4.01 Å]", "Cu1 and Cu2": "4 Sn at 2.60 Å, 4 Cu at 3.12 Å and 4 La at 3.43 Å", "Cu3": "3 Sn (1 at 2.57 and 2 at 2.58 Å), 2 Ga at 2.58 Å and 4 La at 3.39 Å", "Ga": "4 Cu at 2.58 Å, 4 Sn at 3.12 Å and 4 La at 3.46 Å [distorted cuboctahedron]", "Sn1": "4 Cu at 2.58 Å, 4 Ga at 3.12 Å and 4 La at 3.46 Å [distorted cuboctahedron]", "Sn2": "5 Cu (1 at 2.57 and 4 at 2.60 Å) and 4 La at 3.36 Å [1 more La at 4.01 Å]"}, "lowest_mixture_of_other_formulas": [{"formula": "LaCu2Sn2", "space_group": "P4/nmm", "share_of_atoms": 0.652, "formation_energy_eV_per_atom": -0.501, "structure_is_from": "the Materials Project"}, {"formula": "LaCu9Ga4", "space_group": "I4/mcm", "share_of_atoms": 0.122, "formation_energy_eV_per_atom": -0.272, "structure_is_by_analogy": true}, {"formula": "LaCuSn", "space_group": "P6_3/mmc", "share_of_atoms": 0.117, "formation_energy_eV_per_atom": -0.668, "structure_is_from": "the Materials Project"}, {"formula": "LaCuGa3", "space_group": "I4mm", "share_of_atoms": 0.109, "formation_energy_eV_per_atom": -0.608}], "energy_above_that_mixture_meV_per_atom": -4}, "structure": {"cell": {"a": 4.414, "c": 10.594}, "sites": [["La", "2g", 0, 0.5, 0.2484], ["Cu", "1a", 0, 0, 0], ["Cu", "1b", 0.5, 0.5, 0], ["Cu", "2g", 0, 0.5, 0.6271], ["Ga", "1c", 0.5, 0.5, 0.5], ["Sn", "1d", 0, 0, 0.5], ["Sn", "2g", 0, 0.5, 0.8697]], "relaxed_in": "r²SCAN", "before_relaxation": {"source": "a calculated one from the Alexandria database", "space_group": "P-4m2", "cell": {"a": 4.458, "c": 10.601}, "sites": [["La", "2g", 0, 0.5, 0.2486], ["Cu", "1a", 0, 0, 0], ["Cu", "1b", 0.5, 0.5, 0], ["Cu", "2g", 0, 0.5, 0.6266], ["Ga", "1c", 0.5, 0.5, 0.5], ["Sn", "1d", 0, 0, 0.5], ["Sn", "2g", 0, 0.5, 0.869]]}}, "notes_on_the_results": {"notes": ["No lower state came from starting with parallel or opposed spins."]}, "run_times": {"relaxation_and_ground_state": ["The learned potential PET-MAD, first guess at the structure, which DFT may not use (10 atoms): 11 s on 4 vCPUs (AMD EPYC).", "r²SCAN single point, 8 runs (10 atoms): from 16 s (192 k-points, light settings) to 46 s (192 k-points, spin-polarised, light settings) on 4 vCPUs (AMD EPYC), summing to 3.6 min.", "r²SCAN single point, 4 runs (20 atoms, spin-polarised, light settings): from 19 s (98 k-points) to 31 s (96 k-points) on 16 vCPUs (AMD EPYC), summing to 95 s.", "r²SCAN relaxation (10 atoms, 196 k-points, 5 steps): 9 s on 16 vCPUs (AMD EPYC).", "r²SCAN single point with band energies (10 atoms, 256 k-points, bands at 121 k-points): 16 s on 16 vCPUs (AMD EPYC).", "r²SCAN single point with density of states (10 atoms, 147 k-points, 1,176-point k-mesh for the density of states): 12 s on 16 vCPUs (AMD EPYC).", "r²SCAN+SOC single point with density of states (10 atoms, 147 k-points, 1,176-point k-mesh for the density of states): 53 s on 16 vCPUs (AMD EPYC).", "Together these used 64 vCPU-minutes."]}}